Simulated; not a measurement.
{"formula": "PbMg3Cl8", "space_group": "R-3m", "property": "spin–orbit splittings at the band edges", "method": {"name": "r²SCAN with spin–orbit coupling", "program": "dft", "known_error": "In our tests on 11 semiconductors with no atom heavier than tellurium, r²SCAN's split-off energies were typically 5% under the measured ones (in Carrier and Wei, arXiv:cond-mat/0403409), while its gaps are usually too narrow, and its spin splittings have had only one test against measurement (Sakano et al., arXiv:1205.3005)."}, "notes": ["The bands, and so the gap, were made self-consistent with spin–orbit coupling, with no atom moved.", "The crystal has an inversion, which with time reversal keeps every level twofold, so no band's spins are split.", "Coordinates of k are in the reciprocal axes of the conventional cell.", "The remaining notes are on the crystal's structure and ground state.", "Without spin–orbit coupling, the gap in r²SCAN+rVV10 of a halide of Tl or Pb is typically about 10% too narrow.", "With spin–orbit coupling a gap in r²SCAN+rVV10 is usually too narrow, so it needn't be nearer the real one than the gap without."], "structure": {"cell": {"a": 7.672, "c": 17.321}, "sites": [["Pb", "3a", 0, 0, 0], ["Mg", "9e", 0.5, 0, 0], ["Cl", "6c", 0, 0, 0.2538], ["Cl", "18h", 0.1485, 0.8515, 0.587]], "relaxed_in": "r²SCAN+rVV10", "starting_structure": "a calculated one from the Alexandria database"}, "values": {"r²SCAN_gap_without_the_coupling_eV": 4.26, "r²SCAN_gap_with_the_coupling_eV": 3.64, "valence_top_at": "near k = (0.37, 0.37, 0)", "conduction_bottom_at": "Γ", "valence_spin_splitting_meV": 0, "valence_spin_splitting_coefficient_α_eV_Å": 0, "conduction_spin_splitting_meV": 0, "conduction_spin_splitting_coefficient_α_eV_Å": 0}, "ground_state": {"method": "r²SCAN+rVV10", "program": "dft", "energy_above_hull_meV_per_atom": 71, "magnetic_order": "none"}, "notes_on_the_results": {"notes": ["Without the coupling, neither edge is a threefold level that lies clear of the other bands, so no split-off energy is given.", "The remaining notes are on the crystal's structure and ground state.", "The crystal's relaxation began in space group C2/m with 12 atoms in the primitive cell, and ended within 0.03 Å of the higher symmetry of space group R-3m."]}, "run_times": {"this_property": ["r²SCAN single point, 2 runs (12 atoms): 10 s (36 k-points) and 18 s (5×5×5 k-mesh) on 4 vCPUs (Intel Xeon).", "r²SCAN single point with band energies, 2 runs (12 atoms, 36 k-points): 7 s (bands at 82 k-points) and 8 s (bands at 78 k-points) on 16 vCPUs (Intel Xeon).", "r²SCAN single point with band energies (12 atoms, 36 k-points, bands at 15 k-points): 11 s on 4 vCPUs (Intel Xeon).", "r²SCAN+SOC single point with band energies (12 atoms, 36 k-points, with a search for the band edges over many further k-points): 12 s on 16 vCPUs (Intel Xeon).", "Together these used 9.8 vCPU-minutes."]}}